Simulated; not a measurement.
{"formula": "SeO2", "space_group": "P4_2/mbc", "property": "band gap's change with temperature", "method": {"name": "the non-adiabatic theory of Allen, Heine and Cardona, with r²SCAN's electrons and harmonic phonons from displaced atoms in a supercell", "program": "VASP 6.6.1, with our DFT code for the Born charges and the electronic permittivity; UPET 0.3.1 for the learned potentials; phonopy 4.13.0 to test the phonons; and our own scripts for the force constants, the longest polar waves and Fröhlich's estimate", "known_error": "In our tests on tetrahedral group IV, III–V and II–VI semiconductors, 12 slopes near 300 K were typically 12% off measurement, mostly too gentle, and 15 zero-point shifts 40% off (most against the values in Miglio et al., arXiv:2011.12765), mostly too large in size, but other crystals may err far more: in LiH the method missed nearly all of the gap's measured fall from 0 to 300 K."}, "notes": ["The phonons were calculated in one supercell, of 48 atoms and with one wave vector for its electrons, and interpolated to a mesh of 12×12×16, with a correction for longer polar waves.", "A broadening of the levels by 20 meV leaves the polar phonons' part of the slope unsure by about 20%, and usually too steep.", "Each shift, and each change of the cell, is from the static crystal, whose atoms are at rest. A band edge's shift is positive upward in energy. The edges' wave vectors are the ground state's, and a real or warm crystal may order its valleys otherwise. Excitons, spin–orbit coupling and the phonons' anharmonicity are left out.", "The vibrations are calculated without rVV10, in the cell that was relaxed with it.", "Fröhlich's binding, αħω, is what the field of the polar phonons alone would give a carrier at its band edge, and is only for comparison. Its mass is the square of the mean of √m over directions and over the edge's bands, a polar phonon's energy from the edge.", "The remaining notes are on the crystal's structure and ground state.", "The gap in r²SCAN+rVV10 is typically 20 to 30% too narrow, by our tests."], "caution": "Some of these results are doubtful; see the notes after them.", "values": {"slope_at_300_K_meV_per_K": null, "zero_point_shift_meV": null, "shift_at_300_K_meV": null}, "structure": {"cell": {"a": 8.283, "c": 5.065}, "sites": [["Se", "8h", 0.1352, 0.207, 0], ["O", "8g", 0.3622, 0.8622, 0.25], ["O", "8h", 0.0586, 0.8278, 0]], "relaxed_in": "r²SCAN+rVV10", "starting_structure": "a calculated one from the Materials Project"}, "ground_state": {"method": "r²SCAN+rVV10", "program": "our DFT code", "energy_above_hull_meV_per_atom": 0, "band_gap_eV": 4.03, "magnetic_order": "none"}, "notes_on_the_results": {"notes": ["No value is given.", "In r²SCAN a phonon branch is imaginary or nearly so between the wave vectors that were calculated.", "Either the crystal is close to a distortion or the interpolation fails, and harmonic averages can't be trusted.", "The run's numbers follow all the same, and may be far off.", "Relaxed again for the vibrations, in the same cell, the atoms move by up to 0.01 Å.", "At a fixed lattice, zero-point motion moves the valence edge (at Z) by +208 meV and the conduction edge (at M) by −289, and so the gap by −497.", "At 300 K these are +304, −473 and −778 meV.", "For comparison, the long-range field of polar phonons alone would bind a hole by 179 meV (α = 2.7, with ⟨√m⟩² = 1.7 electron masses), and an electron by 119 meV (α = 1.8, with ⟨√m⟩² = 0.78 electron masses).", "That is Fröhlich's αħω, with ε∞ = 3.9, ε₀ = 9.5 and a mean polar phonon of 66 meV.", "The phonons' mean energy is 46 meV.", "The atoms' root mean square displacements along one axis at 0 and 300 K are, in pm: O 6.6 and 16.8; Se 4.3 and 14.9.", "The crystal distorts, or has imaginary modes at rest or under a slight strain, in the learned potential PET-OMAD, which relaxes the structure in place of DFT.", "The thermal expansion is left out, since in the learned potential PET-MAD, which relaxes the structure in place of DFT, the crystal's phonons, averaged over its pulls and pushes, have an imaginary mode of 25i cm⁻¹.", "It may be unstable, or turn so under a slight strain, but a potential can also invent such a mode.", "Without the expansion there are no totals.", "At a fixed lattice, the gap changes by −1.390 meV/K near 300 K.", "None of these shifts is settled.", "Halving that mesh moves the shifts at 0 and 300 K by 8 and 32 meV, and the slope by 0.13 meV/K.", "Some phonons come out imaginary or next to zero from the interpolation, and the imaginary ones are left out.", "In VASP's runs for the vibrations, the gap between the wave vectors of the ground state's edges is 3.99 eV before any shift.", "The learned potential has no dispersion forces, which layers, chains and molecules need, and that may be why its expansion fails.", "The modes that slide, turn and bend the chains are therefore rough, and so is the slope, which they feed.", "The remaining notes are on the crystal's structure and ground state.", "The crystal's relaxation began in space group Pbam with 24 atoms in the primitive cell, and ended within 0.03 Å of the higher symmetry of space group P4_2/mbc."]}, "run_times": {"this_property": ["Our DFT code, r²SCAN single point (24 atoms, 24 k-points): 16 s on 4 vCPUs (AMD EPYC).", "Our DFT code, r²SCAN DFPT permittivity and Born charges with their ground state (24 atoms, 24 k-points, 96-point k-mesh for the field's response in a reduced basis): 4.7 min on 16 vCPUs (AMD EPYC).", "The learned potential PET-OMAD, relaxation, and quasi-harmonic phonons in supercells (24-atom unit cell): 4.8 min on 4 vCPUs (AMD EPYC).", "The learned potential PET-MAD, relaxation, and quasi-harmonic phonons in supercells (24-atom unit cell): 6.4 min on 4 vCPUs (AMD EPYC).", "Our DFT code, r²SCAN+rVV10 single point with band energies (24 atoms, 24 k-points, bands at 14 k-points): 9 s on 16 vCPUs (Intel Xeon).", "Our DFT code, r²SCAN+rVV10 single point with band energies, 2 runs (24 atoms, 24 k-points, bands at 4 k-points): 17 to 19 s each on 4 vCPUs (AMD EPYC)."]}}